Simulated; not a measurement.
{"formula": "Y6CP2Te3", "space_group": "C2/m", "property": "Bader charges", "method": {"name": "r²SCAN, with Bader's analysis of the density", "program": "our DFT code", "known_error": "In our tests on over 100 crystals, our DFT code's and VASP's mean charges of an element differed by 0.01 e in the median, and by about 0.3 e at most, in perchlorates, where our DFT code's match a calculation with all the electrons."}, "notes": ["A Bader charge is not an oxidation state: in a salt it's usually smaller, and in an alloy it also counts how the atoms share the space.", "Our own script averages the atoms' charges, and gives any maximum of the density on a bond between two like atoms of a non-metal or metalloid to those atoms.", "Electrons between the atoms, as in an electride, count as an atom's unless the density has a maximum there.", "The values leave out spin–orbit coupling."], "values": {"mean_charges_e": {"Y": 1.77, "C": -2.39, "P": -2.03, "Te": -1.39}, "mean_basin_volumes_Å3": {"Y": 15.8, "C": 23.6, "P": 31.4, "Te": 38.7}}, "structure": {"cell": {"a": 7.015, "b": 12.141, "c": 7.367, "beta": 108.47}, "sites": [["Y", "4i", 0.2411, 0, 0.7938], ["Y", "8j", 0.2217, 0.1547, 0.2012], ["C", "2a", 0, 0, 0], ["P", "4g", 0, 0.3341, 0], ["Te", "2d", 0, 0.5, 0.5], ["Te", "4h", 0, 0.1728, 0.5]], "relaxed_in": "r²SCAN", "starting_structure": "a calculated one from the Alexandria database"}, "ground_state": {"method": "r²SCAN", "program": "our DFT code", "energy_above_hull_meV_per_atom": 11, "magnetic_order": "none"}, "run_times": {"this_property": ["Our DFT code, r²SCAN single point with Bader charges (12 atoms, 288 k-points): 17 s on 16 vCPUs (AMD EPYC)."]}}